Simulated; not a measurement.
{"material": "amorphous Sc₀.₈Si₀.₂O₁.₆ on monolayer WS₂", "family": "amorphous insulators on monolayer channels", "design": {"channel": "WS2", "host": "Sc", "guest": "Si", "share": 0.2, "nitrogen": 0}, "what": "one periodic stack of amorphous Sc₀.₈Si₀.₂O₁.₆ and monolayer WS₂, with two interfaces", "formula": "Sc36W12H8O76S24Si9", "method": "A stack is periodic, with one perfect trigonal prismatic sheet of 12 formula units between the two faces of a film of the insulator. The film was melted and quenched alone by the learned potential PET-MAD, with every mass set to 25 u, and four hydrogens on each face, which extra anions balance (two H₂O in an oxide). Restraints kept it within 21 Å, the anions apart, and each hydrogen on an anion near its face. That potential, with D3's dispersion, laid the sheet on the film and set the stack's height. Then r²SCAN+rVV10 relaxed its atoms for up to about eight steps at Γ, and r²SCAN at one other k-point lined up the sheet and the film's middle by the potentials at their atoms. The insulator's edges are medians over 6 cells of the glass alone, which PET-MAD quenched and r²SCAN relaxed. They are from PBE0 with 1/ε∞ of exact exchange, in one snapshot of PET-MAD's zero-point and 300 K vibrations. The sheet is cut from the 2H crystal, as r²SCAN+rVV10 relaxes that. Its edges are the free sheet's in HSE06, each moved as spin–orbit coupling moves r²SCAN's. The code is our DFT code, but for the crystal, the spin–orbit shifts and the glass's ε∞, which are VASP's.", "check_against_measurements": {"summary": "This method failed its check, against 20 barriers for holes by photoemission on MoS₂ and WS₂ of one or more layers. A change of insulator was 1.31 eV off (root mean square), where 0.5 was allowed and predicting no change gives 1.28. The values were 1.0 eV off, and the worst, one each of TiO₂ and ZnO, 2.5 eV. Three changes of channel on silica were 0.95 eV off, against 0.57. Six conduction edges by internal photoemission were from 0.4 eV too low to 1.4 eV too high. These figures are from before hydrogen was tethered to the anions in the melt. The channel's gap, which the barrier for electrons subtracts, is unchecked, as are the density, the permittivity and the bonds.", "properties": {}}, "caveats": ["The barriers rest on the dipoles of the film's faces, which the potential and the assumed amount of hydrogen set, and the standard errors leave that out. The potential feels no long-range field, and nothing keeps a film unpolarised. So a stack's barriers are for the film's middle, between faces whose own can differ by 2 eV. An insulator that is grown on a sheet may meet it quite differently, and its screening of the sheet's gap isn't included.", "A stack has a gap if r²SCAN gives it over 0.3 eV at its one k-point. The others are averaged in, and the mean is unsound if they are the majority.", "By our own rule, a cell is partly crystallised if its cations' strongest Bragg peak is over half a perfect crystal's. Glassy ones have 0.15 to 0.4 of it, and some lie between.", "The hybrid's gaps of these glasses can miss those of real films by about 2 eV either way. Silica's is 9.9 eV against a measured 8.9 (Afanas'ev and Stesmans, 2000).", "The quick quench leaves defects in some films, such as molecules of water, or silicon with under four anions."], "this_stack": {"electron_barrier_ev": 2.262, "hole_barrier_ev": 2.133, "r2scan_gap_at_one_k_point_ev": 2.406}, "mean_of_all_stacks": {"electron_barrier_ev": 2.26, "hole_barrier_ev": 2.135, "percent_with_a_gap": 100.0}, "partly_crystallised": false, "strongest_bragg_peak_of_the_cations": 0.237, "closest_pair_across_without_hydrogen": {"atoms": "S–O", "angstrom": 2.79}, "hydrogens_on_no_anion": 0, "oxygens_with_two_or_more_hydrogens": 1, "silicons_with_under_four_anions": 0, "quench_ps": 14.1, "structure_from_learned_potential": {"lattice_angstrom": [[10.97, 0.0, 0.0], [-5.485, 9.5, 0.0], [0.0, 0.0, 24.333]], "sites_fractional": [["W", 0.1744, 0.6424, 0.0628], ["S", 0.8416, 0.3089, 0.9998], ["S", 0.8414, 0.3093, 0.1273], ["W", 0.3406, 0.975, 0.0622], ["S", 0.0077, 0.6421, 0.9987], ["S", 0.0082, 0.6426, 0.1273], ["W", 0.1749, 0.142, 0.0624], ["S", 0.8412, 0.8093, 0.9989], ["S", 0.8413, 0.8093, 0.1271], ["W", 0.3412, 0.4765, 0.0619], ["S", 0.0073, 0.1422, 0.9989], ["S", 0.008, 0.1418, 0.1268], ["W", 0.5078, 0.8092, 0.0628], ["S", 0.173, 0.4754, 0.9985], ["S", 0.1753, 0.4759, 0.1269], ["W", 0.5089, 0.31, 0.0612], ["S", 0.1742, 0.9753, 0.9983], ["S", 0.1756, 0.9762, 0.1266], ["W", 0.6746, 0.6426, 0.0629], ["S", 0.3407, 0.3092, 0.9975], ["S", 0.3433, 0.3108, 0.1244], ["W", 0.8404, 0.9752, 0.063], ["S", 0.5084, 0.6431, 0.9984], ["S", 0.5066, 0.6418, 0.1269], ["W", 0.6749, 0.1419, 0.0629], ["S", 0.3408, 0.8083, 0.9984], ["S", 0.3414, 0.8098, 0.1264], ["W", 0.8415, 0.4762, 0.063], ["S", 0.5089, 0.1419, 0.998], ["S", 0.5069, 0.143, 0.1255], ["W", 0.0079, 0.8089, 0.0629], ["S", 0.6766, 0.4772, 0.9981], ["S", 0.6733, 0.4745, 0.1266], ["W", 0.008, 0.309, 0.0633], ["S", 0.6746, 0.9757, 0.9988], ["S", 0.6743, 0.9761, 0.1273], ["O", 0.6851, 0.4136, 0.4597], ["Si", 0.128, 0.4935, 0.6008], ["O", 0.1641, 0.4363, 0.3704], ["O", 0.8898, 0.7776, 0.5986], ["Si", 0.3357, 0.2253, 0.2573], ["Sc", 0.6597, 0.1349, 0.4616], ["Sc", 0.7709, 0.4199, 0.389], ["Sc", 0.5378, 0.1053, 0.3088], ["O", 0.2388, 0.8446, 0.4614], ["Si", 0.6428, 0.3766, 0.7634], ["O", 0.0874, 0.3205, 0.2741], ["Sc", 0.1586, 0.082, 0.7161], ["O", 0.6796, 0.7779, 0.3376], ["O", 0.0575, 0.0499, 0.5648], ["O", 0.4927, 0.5181, 0.6549], ["Sc", 0.5898, 0.6278, 0.7294], ["O", 0.3571, 0.4543, 0.5253], ["O", 0.2362, 0.486, 0.6443], ["Sc", 0.418, 0.0975, 0.7653], ["O", 0.2585, 0.2193, 0.3188], ["O", 0.6799, 0.3015, 0.6132], ["O", 0.7088, 0.5654, 0.3518], ["O", 0.5245, 0.9057, 0.2894], ["Sc", 0.3104, 0.4947, 0.4378], ["O", 0.5842, 0.2887, 0.346], ["O", 0.8648, 0.42, 0.8839], ["O", 0.8105, 0.4275, 0.7588], ["O", 0.7138, 0.0326, 0.6374], ["Si", 0.0172, 0.8894, 0.5574], ["O", 0.2049, 0.1806, 0.2175], ["O", 0.3821, 0.1076, 0.2571], ["O", 0.3776, 0.3442, 0.4357], ["O", 0.9768, 0.096, 0.729], ["O", 0.5432, 0.2824, 0.7126], ["Sc", 0.9813, 0.5002, 0.7101], ["Sc", 0.2428, 0.855, 0.6478], ["O", 0.7957, 0.6232, 0.2501], ["O", 0.9351, 0.2891, 0.6821], ["O", 0.5773, 0.7987, 0.7464], ["Sc", 0.5396, 0.9161, 0.5934], ["Sc", 0.2014, 0.914, 0.2866], ["Sc", 0.7415, 0.957, 0.7105], ["O", 0.4477, 0.5392, 0.3632], ["Sc", 0.3623, 0.728, 0.7294], ["O", 0.9599, 0.8311, 0.4957], ["O", 0.6478, 0.6627, 0.4421], ["O", 0.1547, 0.8668, 0.5671], ["O", 0.164, 0.683, 0.708], ["O", 0.7612, 0.9855, 0.4385], ["Sc", 0.8108, 0.296, 0.8214], ["O", 0.9168, 0.8635, 0.3896], ["O", 0.6239, 0.5088, 0.7774], ["O", 0.2509, 0.0976, 0.7835], ["O", 0.4109, 0.9054, 0.7794], ["O", 0.3627, 0.5312, 0.7364], ["O", 0.5817, 0.0288, 0.386], ["O", 0.9388, 0.1014, 0.3488], ["Si", 0.9371, 0.2189, 0.7403], ["O", 0.9528, 0.6215, 0.4286], ["Sc", 0.3522, 0.0167, 0.5209], ["Sc", 0.4978, 0.35, 0.4967], ["O", 0.7931, 0.2078, 0.5265], ["O", 0.4543, 0.3915, 0.255], ["O", 0.327, 0.0423, 0.6862], ["O", 0.3366, 0.9956, 0.3544], ["Sc", 0.9604, 0.3008, 0.337], ["Sc", 0.4636, 0.2021, 0.6345], ["O", 0.1319, 0.5327, 0.4609], ["O", 0.08, 0.2391, 0.4699], ["O", 0.8352, 0.1637, 0.8848], ["Sc", 0.9729, 0.3362, 0.4845], ["O", 0.6579, 0.2726, 0.242], ["Si", 0.3684, 0.7709, 0.2841], ["Sc", 0.6448, 0.4324, 0.2789], ["Sc", 0.714, 0.9741, 0.3496], ["O", 0.0687, 0.7643, 0.3406], ["Sc", 0.0763, 0.8514, 0.4174], ["Sc", 0.353, 0.1774, 0.394], ["O", 0.4259, 0.7132, 0.4396], ["O", 0.0604, 0.8798, 0.6819], ["O", 0.4108, 0.8151, 0.6564], ["O", 0.5907, 0.7774, 0.5582], ["Sc", 0.6059, 0.8193, 0.4778], ["Sc", 0.3923, 0.8688, 0.4085], ["O", 0.4694, 0.1548, 0.4618], ["O", 0.2653, 0.8011, 0.2473], ["O", 0.9142, 0.5615, 0.5337], ["O", 0.2701, 0.2721, 0.6758], ["Sc", 0.0566, 0.1237, 0.2742], ["Si", 0.3292, 0.4376, 0.6807], ["Sc", 0.5087, 0.5787, 0.5756], ["O", 0.9817, 0.4822, 0.6242], ["Si", 0.9011, 0.7674, 0.6664], ["Sc", 0.1125, 0.6722, 0.5089], ["O", 0.0211, 0.9247, 0.2709], ["Sc", 0.2837, 0.4353, 0.3084], ["Si", 0.6144, 0.6354, 0.3757], ["Sc", 0.8241, 0.2361, 0.6089], ["O", 0.7739, 0.1191, 0.7633], ["O", 0.0059, 0.3558, 0.7798], ["O", 0.5191, 0.9529, 0.5023], ["O", 0.3695, 0.6271, 0.2592], ["O", 0.4296, 0.0197, 0.595], ["O", 0.8428, 0.2847, 0.4165], ["O", 0.8604, 0.6046, 0.6752], ["O", 0.647, 0.5247, 0.5505], ["Sc", 0.0925, 0.5959, 0.3769], ["Sc", 0.1842, 0.2473, 0.5397], ["Sc", 0.7988, 0.5079, 0.5999], ["O", 0.7634, 0.1536, 0.2986], ["O", 0.5972, 0.2504, 0.81], ["O", 0.9286, 0.4659, 0.3325], ["Sc", 0.973, 0.0502, 0.4255], ["O", 0.0651, 0.3468, 0.5655], ["Sc", 0.8839, 0.7659, 0.3178], ["O", 0.3658, 0.2102, 0.5569], ["O", 0.7805, 0.7911, 0.6943], ["O", 0.1683, 0.0592, 0.43], ["O", 0.2145, 0.6431, 0.5706], ["Sc", 0.8009, 0.6163, 0.4825], ["O", 0.2983, 0.7199, 0.3453], ["H", 0.4126, 0.6355, 0.2236], ["H", 0.7568, 0.1921, 0.2631], ["H", 0.836, 0.6492, 0.2139], ["H", 0.6128, 0.2398, 0.2066], ["H", 0.5008, 0.9228, 0.7934], ["H", 0.8675, 0.2253, 0.9167], ["H", 0.8464, 0.4955, 0.8903], ["H", 0.8895, 0.1169, 0.883]]}, "structure_after_r2scan": {"lattice_angstrom": [[10.97, 0.0, 0.0], [-5.485, 9.5, 0.0], [0.0, 0.0, 24.333]], "sites_fractional": [["W", 0.2013, 0.5919, 0.0614], ["S", 0.8691, 0.2596, 0.9974], ["S", 0.8682, 0.2593, 0.1259], ["W", 0.3678, 0.9257, 0.0613], ["S", 0.0356, 0.5924, 0.9965], ["S", 0.0351, 0.5926, 0.126], ["W", 0.2013, 0.0922, 0.0608], ["S", 0.869, 0.7588, 0.9961], ["S", 0.8685, 0.7596, 0.1246], ["W", 0.3684, 0.4257, 0.0608], ["S", 0.0349, 0.0929, 0.9961], ["S", 0.0323, 0.0898, 0.1247], ["W", 0.5345, 0.7589, 0.0608], ["S", 0.2012, 0.4255, 0.9967], ["S", 0.2022, 0.4252, 0.1259], ["W", 0.5356, 0.2593, 0.06], ["S", 0.2019, 0.9257, 0.9965], ["S", 0.2013, 0.9264, 0.1258], ["W", 0.701, 0.5928, 0.0604], ["S", 0.368, 0.2589, 0.9959], ["S", 0.3704, 0.2592, 0.1241], ["W", 0.8675, 0.9256, 0.0602], ["S", 0.5343, 0.5925, 0.9961], ["S", 0.5347, 0.5925, 0.1254], ["W", 0.7015, 0.0921, 0.0612], ["S", 0.3672, 0.7588, 0.9967], ["S", 0.3685, 0.759, 0.1257], ["W", 0.8689, 0.4267, 0.061], ["S", 0.5348, 0.0914, 0.9963], ["S", 0.535, 0.0927, 0.1253], ["W", 0.0359, 0.759, 0.061], ["S", 0.7023, 0.4268, 0.9963], ["S", 0.7016, 0.4272, 0.1247], ["W", 0.0351, 0.2587, 0.0614], ["S", 0.7005, 0.9254, 0.9962], ["S", 0.7016, 0.9252, 0.1255], ["O", 0.6793, 0.4306, 0.4601], ["Si", 0.1265, 0.514, 0.6011], ["O", 0.1588, 0.4533, 0.3707], ["O", 0.8852, 0.7909, 0.5985], ["Si", 0.3318, 0.244, 0.2567], ["Sc", 0.6568, 0.1516, 0.4625], ["Sc", 0.7655, 0.4361, 0.3897], ["Sc", 0.5317, 0.1213, 0.3091], ["O", 0.2349, 0.8644, 0.4619], ["Si", 0.64, 0.3906, 0.7646], ["O", 0.0813, 0.3376, 0.275], ["Sc", 0.1497, 0.0965, 0.7155], ["O", 0.6753, 0.7947, 0.3389], ["O", 0.0498, 0.0649, 0.5641], ["O", 0.4885, 0.5296, 0.6563], ["Sc", 0.5835, 0.6401, 0.731], ["O", 0.3533, 0.4702, 0.5256], ["O", 0.2416, 0.5106, 0.6421], ["Sc", 0.4103, 0.1141, 0.7653], ["O", 0.2544, 0.2376, 0.3184], ["O", 0.6777, 0.3184, 0.6148], ["O", 0.7039, 0.5819, 0.3529], ["O", 0.5223, 0.9226, 0.2911], ["Sc", 0.3041, 0.5117, 0.4383], ["O", 0.5777, 0.3046, 0.3466], ["O", 0.8472, 0.4044, 0.8905], ["O", 0.807, 0.4367, 0.7612], ["O", 0.7129, 0.0523, 0.6366], ["Si", 0.0136, 0.9054, 0.5581], ["O", 0.2023, 0.2064, 0.217], ["O", 0.3747, 0.1237, 0.257], ["O", 0.3712, 0.3604, 0.4362], ["O", 0.9624, 0.1033, 0.727], ["O", 0.5389, 0.2996, 0.7133], ["Sc", 0.9725, 0.5223, 0.7086], ["Sc", 0.2402, 0.8722, 0.6483], ["O", 0.7895, 0.6407, 0.2513], ["O", 0.9388, 0.3156, 0.6866], ["O", 0.5707, 0.8109, 0.7472], ["Sc", 0.5372, 0.935, 0.5933], ["Sc", 0.1965, 0.9291, 0.2863], ["Sc", 0.7328, 0.9695, 0.7092], ["O", 0.442, 0.5545, 0.3639], ["Sc", 0.3594, 0.7444, 0.73], ["O", 0.9604, 0.8433, 0.4965], ["O", 0.6414, 0.6782, 0.4429], ["O", 0.1521, 0.8859, 0.5687], ["O", 0.1604, 0.699, 0.7067], ["O", 0.756, 0.0036, 0.4389], ["Sc", 0.7975, 0.2954, 0.8232], ["O", 0.9113, 0.8811, 0.3912], ["O", 0.6247, 0.525, 0.7787], ["O", 0.2429, 0.1145, 0.7827], ["O", 0.4025, 0.9207, 0.7788], ["O", 0.356, 0.545, 0.7368], ["O", 0.577, 0.0478, 0.3868], ["O", 0.9349, 0.1189, 0.3488], ["Si", 0.9278, 0.2286, 0.7423], ["O", 0.9461, 0.6381, 0.4283], ["Sc", 0.3477, 0.0348, 0.5213], ["Sc", 0.4923, 0.3683, 0.4972], ["O", 0.7894, 0.2265, 0.5281], ["O", 0.4537, 0.4088, 0.2551], ["O", 0.321, 0.0601, 0.6861], ["O", 0.3316, 0.0123, 0.3544], ["Sc", 0.9555, 0.3185, 0.3379], ["Sc", 0.4613, 0.2189, 0.6348], ["O", 0.1279, 0.5525, 0.4609], ["O", 0.0762, 0.2597, 0.4707], ["O", 0.7493, 0.116, 0.8788], ["Sc", 0.9683, 0.3572, 0.4859], ["O", 0.6512, 0.2864, 0.2428], ["Si", 0.3663, 0.7882, 0.2853], ["Sc", 0.642, 0.4493, 0.2799], ["Sc", 0.7087, 0.9915, 0.3504], ["O", 0.0632, 0.7818, 0.3409], ["Sc", 0.0726, 0.8704, 0.4175], ["Sc", 0.3505, 0.1958, 0.3942], ["O", 0.4218, 0.7301, 0.4395], ["O", 0.0528, 0.8927, 0.6824], ["O", 0.4106, 0.8355, 0.6573], ["O", 0.5835, 0.7919, 0.5591], ["Sc", 0.6009, 0.8354, 0.4786], ["Sc", 0.3889, 0.8866, 0.4098], ["O", 0.4648, 0.1723, 0.4622], ["O", 0.2658, 0.8192, 0.2472], ["O", 0.9079, 0.5707, 0.5325], ["O", 0.258, 0.2872, 0.6754], ["Sc", 0.0525, 0.1419, 0.2743], ["Si", 0.3237, 0.4532, 0.6808], ["Sc", 0.5019, 0.5941, 0.5773], ["O", 0.9782, 0.4996, 0.6241], ["Si", 0.894, 0.7809, 0.6665], ["Sc", 0.1062, 0.6915, 0.5088], ["O", 0.0174, 0.9434, 0.272], ["Sc", 0.2785, 0.4518, 0.3088], ["Si", 0.6085, 0.6512, 0.3763], ["Sc", 0.8245, 0.2552, 0.6106], ["O", 0.7587, 0.1291, 0.7595], ["O", 0.9918, 0.3426, 0.7906], ["O", 0.514, 0.9692, 0.5019], ["O", 0.3694, 0.6448, 0.2614], ["O", 0.4267, 0.0376, 0.5952], ["O", 0.8398, 0.3029, 0.4177], ["O", 0.8536, 0.6179, 0.6757], ["O", 0.6415, 0.541, 0.5511], ["Sc", 0.0863, 0.6138, 0.3766], ["Sc", 0.1796, 0.2645, 0.54], ["Sc", 0.7933, 0.5228, 0.599], ["O", 0.7569, 0.1726, 0.301], ["O", 0.5881, 0.2634, 0.8107], ["O", 0.9215, 0.4824, 0.3325], ["Sc", 0.9694, 0.0704, 0.4257], ["O", 0.0628, 0.3657, 0.5665], ["Sc", 0.8779, 0.7837, 0.3187], ["O", 0.3614, 0.2267, 0.5575], ["O", 0.7707, 0.8014, 0.6935], ["O", 0.1634, 0.0777, 0.4301], ["O", 0.2092, 0.6637, 0.5707], ["Sc", 0.7954, 0.6329, 0.4824], ["O", 0.2931, 0.7379, 0.3459], ["H", 0.3966, 0.6474, 0.2235], ["H", 0.7534, 0.212, 0.2653], ["H", 0.8232, 0.6723, 0.2145], ["H", 0.6055, 0.2529, 0.2077], ["H", 0.4893, 0.9402, 0.7966], ["H", 0.7856, 0.1574, 0.9148], ["H", 0.8167, 0.4712, 0.8971], ["H", 0.7779, 0.0475, 0.8721]]}, "definitions": "The barrier for holes is the channel's valence edge less the insulator's, and that for electrons is the insulator's conduction edge less the channel's. By our own rule, the glass's valence edge passes over one filled level for every 20 anions, which in oxides usually puts it 0.2 to 0.7 eV under the highest, and with nitrogen can put it further. Its conduction edge passes over up to as many empty levels that are spread over fewer than ten atoms.", "run_times": ["r²SCAN and HSE06 on the channel in our DFT code, 2 runs (3 to 12 atoms): 22 to 28 s each on 16 vCPUs (AMD EPYC, Intel Xeon).", "melt, quench and vibrations of the glass with PET-MAD, 6 runs (104 atoms): 2,207 to 3,698 s each on 4 vCPUs (AMD EPYC).", "r²SCAN relaxation of the glass in our DFT code, 6 runs (104 atoms): 106 to 353 s each on 16 vCPUs (AMD EPYC, Intel Xeon).", "levels of the glass in our DFT code, once with HSE06 and twice with dielectric-dependent PBE0, 6 runs (104 atoms): 241 to 476 s each on 16 vCPUs (AMD EPYC, Intel Xeon).", "melt and quench of the film with PET-MAD, 16 runs (129 atoms): 1,829 to 2,538 s each on 4 vCPUs (AMD EPYC).", "relaxation of the sheet on the film with PET-MAD and D3, 16 runs (165 atoms): 393 to 1,036 s each on 4 vCPUs (AMD EPYC).", "r²SCAN+rVV10 relaxation of the stack in our DFT code, 16 runs (165 atoms): 64 to 180 s each on 16 vCPUs (AMD EPYC, Intel Xeon)."]}